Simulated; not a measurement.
{"formula": "Sr3ZnPdO6", "space_group": "R-3c", "property": "point defect", "of": {"defect": "Zn on Pd's site"}, "method": {"name": "HSE06 supercell at one k-point, with the atoms held where r²SCAN left them after a search in PBEsol, and corrected for its size", "program": "VASP 6.6.1, with our DFT code for the band gap and the permittivities, and pydefect 0.10.1 for the correction"}, "notes": ["Charges from 0 to −2 were calculated, in a supercell of 66 atoms whose images lie 9.6 Å apart. There, at one mean-value k-point, away from Γ, VASP relaxed ten defect structures with PBEsol, and then, with r²SCAN, the best at each charge that the defect held. A relaxation stops, often at its first step in the second functional, once it is predicted to gain under 4 meV more in the first or 8 meV in the second, and that gain is counted. One that runs out of steps may have up to 50 meV left. The size correction (after Kumagai and Oba) uses a static permittivity of 13.1 to 14.1 by axis.", "Each charge's spin was chosen at a k-point that splits degenerate levels, and in PBEsol unless another came close there, so a higher one may be the true one. Only the nearest neighbours are listed, so longer bonds may be left out.", "In such a compound of Pd, HSE06's gap may be too wide as well as too narrow, and the levels' depths err with it.", "The remaining notes are on the crystal's structure and ground state.", "The gap of an oxide of Zn, Cd, In or tetravalent Sn in r²SCAN is often half the real one."], "values": {"host_band_gap_eV": 3.83, "stable_charges": [0, -1, -2], "further_charges_may_be_stable": true, "transition_levels": [{"charges": "0/-1", "above_valence_band_eV": 0.99, "below_conduction_band_eV": 2.83}, {"charges": "-1/-2", "above_valence_band_eV": 1.37, "below_conduction_band_eV": 2.45}]}, "structure": {"cell": {"a": 9.607, "c": 11.12}, "sites": [["Sr", "18e", 0.3658, 0, 0.25], ["Zn", "6a", 0, 0, 0.25], ["Pd", "6b", 0, 0, 0], ["O", "36f", 0.0211, 0.1731, 0.3871]], "relaxed_in": "r²SCAN", "starting_structure": "a guess, made by putting other elements into another crystal's structure, and relaxing or resizing it with learned potentials"}, "ground_state": {"method": "r²SCAN", "program": "our DFT code", "energy_above_hull_meV_per_atom": 0, "magnetic_order": "none"}, "notes_on_the_results": {"notes": ["VASP then ran HSE06 on four of the defect's structures and on the perfect cell, with the atoms held. Those are the states that were stable in r²SCAN or might become so, and the hybrid hasn't tested any other charge. The valence-band top is the perfect cell's highest level, moved by r²SCAN's step from its k-point to the true top, and the gap of 3.8 eV is HSE06's by our DFT code.", "As the Fermi level rises through the gap, the defect's charge goes from 0 to −1, then −2. (0/−1) lies 0.99 eV above the valence-band top and 2.83 eV below the conduction-band bottom. (−1/−2) lies 1.37 eV above the valence-band top and 2.45 eV below the conduction-band bottom. No positive state was found to be stable in the gap.", "Counting from the valence-band top, the study from r²SCAN's energies, in the same gap, has (0/−1) at 1.32 eV; (−1/−2) at 1.76 eV.", "At a charge of −2, it has 6 O at 2.11 Å, where Pd had 6 O at 2.01 Å. At a charge of −1, with one unpaired electron and 92% of the atoms' spin on four O and one Zn, it has 6 O at 2.00 to 2.14 Å, where Pd had 6 O at 2.01 Å. At a charge of 0, with two unpaired electrons and 93% of the atoms' spin on six O and one Zn, it has 6 O at 2.02 Å, where Pd had 6 O at 2.01 Å.", "No run was made at a positive charge, since the search stops where PBEsol shows no level of the defect's own for more holes, so such a state isn't ruled out."], "on_the_method": {"known_error": "This sort of defect wasn't checked systematically, but donors' levels deeper than 0.1 eV were 0.3 eV from measured ones on average, and anion vacancies' 0.5 eV."}}, "run_times": {"this_property": ["Our DFT code, r²SCAN single point (22 atoms, 32 k-points): 18 s on 4 vCPUs (Intel Xeon).", "Our DFT code, HSE06 single point with band energies (22 atoms, 32 k-points, bands at 1 k-point): 82 s on 16 vCPUs (Intel Xeon).", "Our DFT code, r²SCAN single point with band energies (22 atoms, 80 k-points, bands at 4 k-points): 24 s on 4 vCPUs (Intel Xeon).", "Our DFT code, r²SCAN DFPT Γ-point phonons, permittivity and Born charges with their ground state (22 atoms, 54 k-points, further k-points of its own for the field's response): 45 s on 16 vCPUs (AMD EPYC).", "pydefect, finite-size charge corrections, 16 runs: 2 to 3 s each on 4 vCPUs, summing to 38 s.", "Its runs, timed or not, include those on the perfect crystal, and the semilocal search for the defect's structures."]}}